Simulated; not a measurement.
{"formula": "HgZn2Se3", "space_group": "Cc", "property": "point defect", "of": {"defect": "Se vacancy", "site": ["Se", "4a", 0.1405, 0.0947, 0.3961]}, "method": {"name": "DD-RSH-CAM supercell at one k-point, with the atoms held where r²SCAN+rVV10 left them after a search in PBEsol, and corrected for its size", "program": "VASP 6.6.1, with our DFT code for the band gap and the permittivities, and pydefect 0.10.1 for the correction", "known_error": "Seven anion vacancies' levels were 0.2 eV from measured ones on average."}, "notes": ["Charges from +2 to −2 were calculated, in a supercell of 48 atoms whose images lie 10.8 Å apart. There, at one mean-value k-point, away from Γ, VASP relaxed 16 defect structures with PBEsol, and then, with r²SCAN+rVV10, the best at each charge that the defect held. A relaxation stops, often at its first step in the second functional, once it is predicted to gain under 4 meV more in the first or 8 meV in the second, and that gain is counted. One that runs out of steps may have up to 50 meV left. The size correction (after Kumagai and Oba) uses a static permittivity of 12.6 to 13.4 by axis. Of three sites it is on the one that is lowest at a charge of +2, by 0.18 and 0.24 eV in PBEsol. Its other charges were started only there, and on another site its levels may differ.", "VASP then ran DD-RSH-CAM on six of the defect's structures and on the perfect cell, with the atoms held. Those are the states that were stable in r²SCAN or might become so, and the hybrid hasn't tested any other charge. The valence-band top is the perfect cell's highest level, moved by r²SCAN's step from its k-point to the true top, and the gap of 1.9 eV is DD-RSH-CAM's by our DFT code. These values leave out spin–orbit coupling, which narrows the ground state's gap by 0.11 eV. DD-RSH-CAM's share of exact exchange falls from 100% at short range to 13% at long range, which is the inverse of the crystal's electronic permittivity, and is half way between at 0.4 Å.", "The remaining notes are on the crystal's structure and ground state.", "Without spin–orbit coupling, a narrow gap in r²SCAN+rVV10 of a compound of Sb, Te, Hg or Tl can be too wide as well as too narrow.", "With spin–orbit coupling a gap in r²SCAN+rVV10 is usually too narrow, so it needn't be nearer the real one than the gap without."], "caution": "Some of these results are doubtful; see the notes after them.", "structure": {"cell": {"a": 7.094, "b": 12.335, "c": 7.073, "beta": 109.09}, "sites": [["Hg", "4a", 0, 0.0873, 0], ["Zn", "4a", 0.0025, 0.417, 0.0037], ["Zn", "4a", 0.0034, 0.2545, 0.5056], ["Se", "4a", 0.1055, 0.4184, 0.3698], ["Se", "4a", 0.1379, 0.2629, 0.8726], ["Se", "4a", 0.1405, 0.0947, 0.3961]], "relaxed_in": "r²SCAN+rVV10", "starting_structure": "a calculated one from the Alexandria database"}, "values": {"host_band_gap_eV": 1.88, "stable_charges": [2, 0], "transition_levels": [{"charges": "+2/0", "above_valence_band_eV": 0.93, "below_conduction_band_eV": 0.95}]}, "ground_state": {"method": "r²SCAN+rVV10", "program": "our DFT code", "energy_above_hull_meV_per_atom": 15, "magnetic_order": "none"}, "notes_on_the_results": {"notes": ["As the Fermi level rises through the gap, the defect's charge goes from +2 to 0. (+2/0) lies 0.93 eV above the valence-band top and 0.95 eV below the conduction-band bottom. It takes more than one electron at once (negative U), and there the charge +1 lies 0.63 eV higher. No negative state was found to be stable in the gap (though the crossing (0/−2) lies only 0.14 eV inside the conduction band).", "Counting from the valence-band top, the study from r²SCAN+rVV10's energies, in HSE06's gap of 1.4 eV, has (+2/0) at 0.53 eV. That puts (+2/0) 0.91 eV below HSE06's conduction-band bottom.", "At a charge of +2, its 2 nearest Zn (at first 2.43 Å away) move about 0.55 Å outwards, and its 2 nearest Hg (at first 2.65 Å away) move about 0.55 Å outwards. At a charge of 0, its 2 nearest Zn (at first 2.43 Å away) move about 0.4 Å outwards, and its 2 nearest Hg (at first 2.65 Å away) move about 0.85 Å inwards.", "Not every starting structure settled in the search for a distortion that traps an electron at a charge of +2, so a lower state at a charge of +1 may have been missed."]}, "run_times": {"this_property": ["Our DFT code, r²SCAN DFPT permittivity and Born charges with their ground state (12 atoms, 100 k-points, further k-points of its own for the field's response): 8 s on one H100 GPU.", "Our DFT code, RPA@r²SCAN dielectric matrix at one q-point with its ground state (12 atoms, 3 k-points, 1,220 empty bands, 150 eV screening cutoff): 30 s on 16 vCPUs (AMD EPYC).", "Our DFT code, DD-RSH-CAM single point (12 atoms, 4×4×4 k-mesh): 4.8 min on 16 vCPUs (AMD EPYC).", "Our DFT code, r²SCAN single point, 2 runs (12 atoms): 14 s (36 k-points) and 34 s (135 k-points) on 4 vCPUs (AMD EPYC).", "Our DFT code, r²SCAN single point with band energies (12 atoms, 100 k-points, bands at 150 k-points): 22 s on 16 vCPUs (AMD EPYC).", "Our DFT code, r²SCAN single point with band energies, 2 runs (12 atoms): 22 s (4×4×4 k-mesh, bands at 4 k-points) and 26 s (100 k-points, bands at 5 k-points) on 4 vCPUs (AMD EPYC).", "Our DFT code, HSE06 single point (12 atoms, 4×4×4 k-mesh): 2.6 min on 16 vCPUs (AMD EPYC).", "Our DFT code, r²SCAN DFPT Γ-point phonons, permittivity and Born charges with their ground state (12 atoms, 100 k-points, further k-points of its own for the field's response): 3.1 min on 16 vCPUs (AMD EPYC).", "pydefect, finite-size charge corrections, 27 runs: 2 to 4 s each on 4 vCPUs, summing to 58 s.", "Its runs, timed or not, include those on the perfect crystal, and the semilocal search for the defect's structures."]}}